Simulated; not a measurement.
{"formula": "CsAlVO(PO4)2·H2O", "space_group": "P2_1/c", "property": "electric field gradients and quadrupole couplings", "method": {"name": "r²SCAN+U (U = 1 eV on V)", "program": "dft", "known_error": "In our tests on 74 crystals, none a known magnet or with a U, 83 quadrupole couplings lay typically 10% from the measured ones, but small ones can be far off, and in four salts with nearly degenerate d orbitals Fe's Mössbauer splittings were mostly 1.6 to 3 times too large."}, "notes": ["The gradients are for atoms at rest. Vzz is the tensor's principal value of largest size. A coupling is the size of eQVzz/h, for the isotope's tabulated quadrupole moment Q (Stone, IAEA, INDC(NDS)-0833, 2021). A site's number counts its element's sites in the structure's order.", "The gradients are those of the magnetic state, whose order, uneven filling of the orbitals or slight distortion can give a site a gradient or an asymmetry that the structure's symmetry forbids. Where it makes a site's atoms differ, the largest is given. An NQR line leaves out the hyperfine field of that order, which would split it.", "Our tests had no ²H. Where water or a CH₃, NH₃ or NH₄ group turns, a measured coupling is an average, and can be far smaller.", "The remaining notes are on the crystal's structure and ground state.", "r²SCAN+U can choose the wrong magnetic order, or give one to a crystal that really has none.", "A U can give moments to a compound with one d electron that really has none, as it does the metal SrVO₃, and VO₂, whose ions really pair."], "caution": "Some of these results are doubtful; see the notes after them.", "structure": {"cell": {"a": 8.033, "b": 8.102, "c": 14.22, "beta": 106.65}, "sites": [["Cs", "4e", 0.171, 0.03, 0.2909], ["Al", "4e", 0.2148, 0.0354, 0.9673], ["V", "4e", 0.2868, 0.5538, 0.1418], ["H", "4e", 0.4751, 0.1462, 0.4989], ["H", "4e", 0.4728, 0.2238, 0.5989], ["P", "4e", 0.0063, 0.2229, 0.5406], ["P", "4e", 0.4975, 0.1074, 0.8542], ["O", "4e", 0.0621, 0.6185, 0.4213], ["O", "4e", 0.1011, 0.2205, 0.9654], ["O", "4e", 0.1343, 0.1451, 0.6303], ["O", "4e", 0.1465, 0.6109, 0.0064], ["O", "4e", 0.206, 0.6718, 0.2067], ["O", "4e", 0.3389, 0.0547, 0.8872], ["O", "4e", 0.3441, 0.5045, 0.5864], ["O", "4e", 0.4594, 0.1215, 0.5629], ["O", "4e", 0.4671, 0.0684, 0.7466], ["O", "4e", 0.4728, 0.7088, 0.122]], "relaxed_in": "r²SCAN+U (U = 1 eV on V)", "starting_structure": "a calculated one from the Materials Project"}, "values": {"sites": {"Cs": {"Vzz_1e21_V_per_m2": -4.91, "asymmetry": 0.97, "isotope": "133Cs", "quadrupole_coupling_size_MHz": 0.407, "highest_NQR_line_MHz": 0.078}, "Al": {"Vzz_1e21_V_per_m2": 0.61, "asymmetry": 0.55, "Vzz_axis": "at 44° to its shortest bond (to O)", "isotope": "27Al", "quadrupole_coupling_size_MHz": 2.17, "highest_NQR_line_MHz": 0.619}, "V": {"Vzz_1e21_V_per_m2": 6.47, "asymmetry": 0.1, "isotope": "51V", "quadrupole_coupling_size_MHz": 8.14, "highest_NQR_line_MHz": 1.74}, "H1": {"Vzz_1e21_V_per_m2": 3.69, "asymmetry": 0.14, "isotope": "2H", "quadrupole_coupling_size_MHz": 0.255, "highest_NQR_line_MHz": 0.2}, "H2": {"Vzz_1e21_V_per_m2": 4.29, "asymmetry": 0.12, "isotope": "2H", "quadrupole_coupling_size_MHz": 0.296, "highest_NQR_line_MHz": 0.231}, "P1": {"Vzz_1e21_V_per_m2": 2.6, "asymmetry": 0.74}, "P2": {"Vzz_1e21_V_per_m2": -2.73, "asymmetry": 0.79}, "O1": {"Vzz_1e21_V_per_m2": 9.82, "asymmetry": 0.19, "isotope": "17O", "quadrupole_coupling_size_MHz": 6.08, "highest_NQR_line_MHz": 1.81}, "O2": {"Vzz_1e21_V_per_m2": 9.72, "asymmetry": 0.33, "isotope": "17O", "quadrupole_coupling_size_MHz": 6.02, "highest_NQR_line_MHz": 1.77}, "O3": {"Vzz_1e21_V_per_m2": 9.24, "asymmetry": 0.27, "isotope": "17O", "quadrupole_coupling_size_MHz": 5.72, "highest_NQR_line_MHz": 1.69}, "O4": {"Vzz_1e21_V_per_m2": 9.84, "asymmetry": 0.41, "isotope": "17O", "quadrupole_coupling_size_MHz": 6.09, "highest_NQR_line_MHz": 1.77}, "O5": {"Vzz_1e21_V_per_m2": -1.92, "asymmetry": 0.08, "isotope": "17O", "quadrupole_coupling_size_MHz": 1.19, "highest_NQR_line_MHz": 0.356}, "O6": {"Vzz_1e21_V_per_m2": 10.4, "asymmetry": 0.05, "isotope": "17O", "quadrupole_coupling_size_MHz": 6.45, "highest_NQR_line_MHz": 1.93}, "O7": {"Vzz_1e21_V_per_m2": 10.1, "asymmetry": 0.09, "isotope": "17O", "quadrupole_coupling_size_MHz": 6.26, "highest_NQR_line_MHz": 1.88}, "O8": {"Vzz_1e21_V_per_m2": -15.7, "asymmetry": 0.72, "isotope": "17O", "quadrupole_coupling_size_MHz": 9.7, "highest_NQR_line_MHz": 2.69}, "O9": {"Vzz_1e21_V_per_m2": 9.74, "asymmetry": 0.29, "isotope": "17O", "quadrupole_coupling_size_MHz": 6.03, "highest_NQR_line_MHz": 1.78}, "O10": {"Vzz_1e21_V_per_m2": 9.12, "asymmetry": 0.45, "isotope": "17O", "quadrupole_coupling_size_MHz": 5.64, "highest_NQR_line_MHz": 1.63}}}, "ground_state": {"method": "r²SCAN+U", "program": "dft", "energy_above_hull_meV_per_atom": 0, "magnetic_order": "antiferromagnetic", "kind_of_order_is_decided_in_this_method": false}, "notes_on_the_results": {"notes": ["By Löwdin's projections, Al's p orbital along the axis of Vzz holds 0.38 electrons, and the two across it 0.38 each on average. These counts move charge from anions to cations, so they compare only between sites with like neighbours, and to about 0.03 electron. In our tests an imbalance of under 0.2 electron followed the gradient poorly.", "Where the asymmetry is near 1, Vzz's sign and axis say little.", "The remaining notes are on the crystal's structure and ground state.", "The magnetic order is undecided, since the lowest states are too close to rank with confidence.", "The gap depends on the order: in r²SCAN+U and on the same k-points, another state, with a net moment of 0.5 μB per formula unit, has a gap that is 0.11 eV narrower.", "The electrons with a U may settle in several states, and this is the lowest that a search found in this cell."]}, "run_times": {"this_property": ["r²SCAN+U single point with electric field gradients (68 atoms, 48 k-points, spin-polarised): 3.0 min on 16 vCPUs (AMD EPYC).", "r²SCAN+U single point (68 atoms, 48 k-points, spin-polarised): 4.1 min on 16 vCPUs (AMD EPYC).", "Together these used 1.9 vCPU-hours."]}}